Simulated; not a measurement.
{"material": "amorphous SiO₂/largely crystalline HfO₂ with an oxide layer of 75% Ta and 25% Mo", "family": "dipole layers between amorphous silica and largely crystalline hafnia", "design": {"dopant": "Mo", "codopant": "Ta", "share": 75}, "added_cations_1e14_per_cm2": {"Mo": 1.81, "Ta": 5.44}, "method": "Learned potentials made this structure. NEP89 quenched the two films, and PET-MAD relaxed them, and then, with every mass set to 25 u, melted the middle of the stack at 5000 K, held it at 3200 K for 4.5 ps, cooled it to 1400 K in 9 ps and then to 100 K, and relaxed it. r²SCAN at 500 eV (PAW, Γ point, dipole correction) then relaxed it for up to 12 steps, towards 0.12 eV/Å. Atoms tagged 0 stayed where the potentials put them, and those tagged 2 moved as one body. The undoped stacks' and crystalline oxides' values were calculated beforehand in the DFT code, with the same PAW files. A threshold shift is the vacuum step of a blank, which is the same stack with a layer of HfO₂, less this stack's.", "check_against_measurements": "This method missed its check: for six elements, differences between mean shifts were 0.32 V off, where 0.25 was allowed and predicting no change gives 0.44. That supports a large change's direction, and not its size. The other quantities are unchecked. No measured shift was compared for Mo.", "limits": "There is no silicon channel, gate metal or fixed charge, and the layer was put at the interface by hand. The potentials have no explicit long-range electrostatics. PET-MAD's energies favour large dipoles more than r²SCAN's do, so it probably exaggerates differences between layers. The slab's free faces can set its gap. The melt's height is fixed by an assumed volume for each oxide, which the added thickness mostly repeats.", "note": "This is one small glass. Its step scatters from glass to glass by 0.6 to 1.2 V, depending on the layer, so only the mean of many is a prediction. A state's shares are as the DFT code divides it among the atoms, and another division would give other shares.", "zero_of_the_shifts": "The blank only adds HfO₂ to HfO₂, which should shift nothing, yet its vacuum step lies 0.26 ± 0.05 V from that of the stack with no layer, for an unknown cause. So the zero of these shifts is unsure by about that much, and those from the blank were mostly more negative than the measured ones.", "threshold_shift_of_all_cells_V": {"mean": -0.332, "standard_error": 0.071, "cells": 123, "mean_from_the_stack_with_no_layer": -0.061}, "r2SCAN": {"vacuum_step_hafnia_less_silica_eV": -3.627, "slab_gap_eV": 0.57, "highest_filled_state_shares": {"O": 0.95, "Si": 0.05, "Hf": 0.0, "Ta": 0.0, "Mo": 0.0}, "lowest_empty_state_shares": {"O": 0.36, "Si": 0.01, "Hf": 0.02, "Ta": 0.01, "Mo": 0.61}, "threshold_shift_V": 1.242, "largest_force_left_eV_per_angstrom": 0.327, "dopants": {"Mo": {"effective_coordination_number": 4.01, "oxygen_bond_angstrom": 1.787, "share_of_its_oxygens_on_Si": 0.22, "share_of_its_oxygens_on_Hf": 0.33}, "Ta": {"effective_coordination_number": 4.59, "oxygen_bond_angstrom": 1.916, "share_of_its_oxygens_on_Si": 0.23, "share_of_its_oxygens_on_Hf": 0.69}}, "Si_O_Si_bridges": 44, "oxygens_on_one_Si": 9, "O_O_bonds": 0}, "structure_from_the_learned_potentials": {"cell_angstrom": [10.5, 10.5, 30.0], "elements": "O Si Si Si O O O Si O O O Si Si O Si O Si Si Si O Si O O Si O O O Si Si O O O O O Si O O Si O O Si O O O O Si O O Si O O O O Si O Si O O O Si Si O O Si O O O O O O O O Hf O O Hf O O O O Hf O O Hf Hf O Hf O O O Hf O Hf O O O O O Hf O Hf O O O Hf O O Hf O O Hf Hf O O Hf O O O O Hf Hf O O O O Hf O Hf O O Hf O O O Hf O O O Hf O Hf O O Hf O O O Ta O O O O O Ta O O O O O O O O Ta O O Ta O Mo Mo O Ta Ta O", "tags": "11100011111001000110111001011001110001011000001100101011000001110010000121212211121221122211111221212111221211112122221122111122221211222222112111111111111111111111111111111", "positions_angstrom": [[5.904, 2.408, 10.682], [4.875, 3.51, 11.102], [6.4, 7.354, 9.12], [1.159, 3.825, 5.917], [6.919, 7.622, 5.932], [6.469, 1.469, 6.154], [10.36, 3.986, 9.783], [9.534, 2.668, 10.246], [9.812, 0.14, 12.969], [7.785, 0.772, 11.372], [6.644, 0.528, 15.637], [8.874, 3.632, 6.242], [10.361, 4.846, 8.417], [4.616, 1.518, 14.132], [3.841, 4.795, 5.72], [1.033, 4.197, 7.503], [7.846, 0.888, 6.831], [7.06, 1.374, 9.927], [4.695, 9.712, 9.828], [4.77, 3.497, 5.322], [6.544, 6.026, 11.878], [10.05, 1.171, 9.889], [1.661, 8.869, 12.68], [8.081, 8.376, 6.816], [1.217, 0.791, 8.153], [7.944, 5.623, 12.637], [1.856, 8.238, 7.334], [5.196, 0.244, 14.941], [0.467, 0.007, 9.306], [8.982, 2.022, 6.536], [10.392, 9.069, 8.786], [5.537, 4.797, 11.834], [5.276, 8.22, 9.847], [5.858, 7.14, 12.871], [2.26, 1.358, 7.051], [3.602, 4.779, 7.32], [3.718, 9.927, 8.544], [8.77, 1.372, 12.486], [2.317, 4.683, 5.128], [8.045, 2.756, 9.7], [3.303, 2.005, 13.302], [7.567, 8.204, 8.376], [1.594, 2.268, 5.902], [10.159, 4.002, 5.29], [4.715, 6.122, 5.399], [6.066, 3.047, 6.205], [3.745, 3.001, 12.15], [5.855, 0.246, 9.756], [0.318, 7.854, 7.81], [0.245, 6.421, 8.583], [1.471, 10.125, 10.488], [8.157, 9.908, 6.275], [2.424, 0.779, 12.724], [4.162, 3.597, 8.262], [9.598, 2.631, 11.882], [5.799, 7.99, 14.237], [7.372, 3.883, 5.68], [3.384, 2.216, 7.863], [7.768, 0.681, 8.417], [3.17, 9.232, 7.168], [5.41, 7.195, 6.409], [4.045, 4.022, 9.795], [6.966, 6.465, 10.366], [2.413, 10.002, 11.744], [5.585, 6.609, 7.924], [2.811, 0.039, 6.274], [3.892, 9.732, 11.245], [9.612, 7.793, 6.689], [8.996, 4.578, 7.565], [4.389, 8.449, 6.477], [5.712, 3.369, 7.776], [4.071, 10.244, 15.997], [4.188, 0.106, 24.443], [6.869, 8.261, 17.473], [5.66, 0.107, 23.058], [2.221, 9.087, 19.45], [2.895, 8.864, 24.815], [8.18, 7.105, 22.864], [6.193, 3.601, 19.51], [1.204, 7.132, 19.252], [10.432, 3.558, 20.41], [8.184, 3.606, 22.865], [9.115, 8.999, 20.765], [4.188, 3.607, 24.446], [6.772, 5.359, 23.35], [6.35, 8.756, 21.275], [7.343, 5.262, 19.271], [5.655, 7.108, 23.056], [0.089, 1.856, 24.866], [0.088, 8.858, 24.869], [5.159, 6.782, 17.394], [6.357, 5.427, 21.266], [7.412, 2.028, 18.816], [8.848, 1.638, 20.329], [1.172, 8.849, 21.241], [2.935, 0.108, 22.858], [5.336, 8.855, 24.871], [3.524, 0.238, 19.457], [9.44, 3.606, 24.446], [9.976, 7.634, 13.852], [1.522, 5.361, 23.344], [0.878, 1.914, 21.262], [0.244, 5.341, 21.304], [0.564, 10.462, 19.305], [1.525, 1.858, 23.343], [0.404, 7.11, 23.053], [3.876, 8.584, 20.73], [6.775, 1.857, 23.351], [1.729, 1.344, 17.415], [5.426, 1.662, 18.034], [5.145, 10.456, 20.756], [7.595, 8.638, 19.466], [5.66, 3.608, 23.059], [5.602, 1.811, 21.332], [1.524, 8.859, 23.342], [0.409, 0.108, 23.052], [0.087, 5.358, 24.869], [5.333, 5.358, 24.872], [1.102, 4.139, 19.01], [4.868, 3.72, 20.964], [9.438, 7.107, 24.446], [8.186, 0.101, 22.866], [3.725, 5.573, 17.974], [8.681, 0.912, 17.616], [10.278, 1.741, 15.846], [10.093, 0.29, 20.997], [2.933, 3.609, 22.862], [9.443, 0.104, 24.445], [8.146, 5.359, 24.82], [8.149, 1.859, 24.821], [0.065, 0.077, 17.276], [2.893, 5.363, 24.815], [3.526, 2.959, 19.71], [8.628, 6.772, 19.725], [6.774, 8.857, 23.349], [2.928, 7.116, 22.86], [0.408, 3.609, 23.054], [2.896, 1.86, 24.814], [4.185, 7.109, 24.444], [5.337, 1.857, 24.872], [10.343, 7.227, 20.77], [9.14, 8.974, 18.016], [8.146, 8.856, 24.822], [1.797, 5.647, 17.845], [1.493, 9.13, 17.537], [5.416, 9.514, 13.889], [7.294, 7.933, 14.92], [3.636, 1.886, 18.222], [0.064, 4.76, 13.635], [3.267, 3.092, 16.777], [3.833, 5.557, 20.89], [6.714, 0.022, 19.506], [9.446, 9.613, 15.593], [2.861, 8.668, 16.271], [7.517, 2.975, 16.794], [10.497, 6.321, 11.397], [9.266, 6.746, 16.494], [4.754, 7.521, 15.456], [5.854, 7.103, 19.426], [0.943, 4.474, 16.378], [2.22, 2.719, 14.292], [8.181, 1.918, 13.906], [0.269, 9.331, 13.868], [1.495, 9.787, 15.217], [3.745, 8.327, 17.963], [8.194, 1.649, 15.797], [6.679, 5.564, 17.474], [8.425, 8.2, 16.405], [9.749, 6.016, 12.867], [8.754, 3.862, 19.24], [1.511, 2.792, 16.009], [4.893, 7.03, 21.097], [2.139, 6.975, 16.148]]}, "structure_after_r2SCAN": {"cell_angstrom": [10.5, 10.5, 30.0], "elements": "O Si Si Si O O O Si O O O Si Si O Si O Si Si Si O Si O O Si O O O Si Si O O O O O Si O O Si O O Si O O O O Si O O Si O O O O Si O Si O O O Si Si O O Si O O O O O O O O Hf O O Hf O O O O Hf O O Hf Hf O Hf O O O Hf O Hf O O O O O Hf O Hf O O O Hf O O Hf O O Hf Hf O O Hf O O O O Hf Hf O O O O Hf O Hf O O Hf O O O Hf O O O Hf O Hf O O Hf O O O Ta O O O O O Ta O O O O O O O O Ta O O Ta O Mo Mo O Ta Ta O", "tags": "11100011111001000110111001011001110001011000001100101011000001110010000121212211121221122211111221212111221211112122221122111122221211222222112111111111111111111111111111111", "positions_angstrom": [[5.748, 2.208, 10.523], [4.889, 3.412, 11.044], [6.39, 7.348, 9.112], [1.159, 3.825, 5.917], [6.919, 7.622, 5.932], [6.469, 1.469, 6.154], [10.313, 3.978, 9.78], [9.499, 2.659, 10.247], [9.819, 0.066, 12.953], [7.77, 0.733, 11.4], [6.624, 0.373, 15.615], [8.874, 3.632, 6.242], [10.361, 4.846, 8.417], [4.611, 1.39, 14.129], [3.841, 4.795, 5.72], [1.033, 4.197, 7.503], [7.846, 0.888, 6.831], [7.049, 1.276, 9.907], [4.695, 9.631, 9.817], [4.77, 3.497, 5.322], [6.604, 5.916, 11.817], [10.017, 1.171, 9.869], [1.688, 8.821, 12.664], [8.081, 8.376, 6.816], [1.217, 0.791, 8.153], [8.032, 5.589, 12.555], [1.856, 8.238, 7.334], [5.182, 0.092, 14.9], [0.448, 0.015, 9.289], [8.982, 2.022, 6.536], [10.392, 9.069, 8.786], [5.72, 4.599, 11.775], [5.188, 8.104, 9.859], [5.846, 6.957, 12.85], [2.26, 1.358, 7.051], [3.602, 4.779, 7.32], [3.718, 9.927, 8.544], [8.796, 1.317, 12.471], [2.317, 4.683, 5.128], [7.978, 2.727, 9.796], [3.325, 1.949, 13.294], [7.567, 8.204, 8.376], [1.594, 2.268, 5.902], [10.159, 4.002, 5.29], [4.715, 6.122, 5.399], [6.066, 3.047, 6.205], [3.8, 2.952, 12.168], [5.988, -0.007, 9.794], [0.318, 7.854, 7.81], [0.245, 6.421, 8.583], [1.415, 10.14, 10.512], [8.157, 9.908, 6.275], [2.41, 0.739, 12.743], [4.162, 3.597, 8.262], [9.62, 2.593, 11.897], [5.768, 7.826, 14.195], [7.372, 3.883, 5.68], [3.384, 2.216, 7.863], [7.768, 0.681, 8.417], [3.17, 9.232, 7.168], [5.41, 7.195, 6.409], [4.037, 4.025, 9.804], [6.986, 6.444, 10.339], [2.4, 9.988, 11.721], [5.585, 6.609, 7.924], [2.811, 0.039, 6.274], [3.877, 9.737, 11.228], [9.612, 7.793, 6.689], [8.996, 4.578, 7.565], [4.389, 8.449, 6.477], [5.712, 3.369, 7.776], [4.049, 10.086, 15.954], [4.044, -0.006, 24.462], [6.823, 8.153, 17.45], [5.516, -0.005, 23.077], [2.178, 8.981, 19.457], [2.751, 8.752, 24.834], [8.036, 6.994, 22.882], [6.179, 3.474, 19.527], [1.174, 7.014, 19.279], [10.382, 3.441, 20.43], [8.039, 3.494, 22.884], [9.059, 8.899, 20.76], [4.044, 3.495, 24.464], [6.628, 5.248, 23.368], [6.282, 8.631, 21.283], [7.313, 5.14, 19.271], [5.511, 6.996, 23.074], [-0.055, 1.744, 24.885], [-0.056, 8.746, 24.887], [5.146, 6.655, 17.366], [6.311, 5.316, 21.278], [7.41, 1.91, 18.773], [8.828, 1.536, 20.32], [1.096, 8.758, 21.249], [2.79, -0.004, 22.876], [5.192, 8.744, 24.89], [3.497, 0.115, 19.459], [9.296, 3.494, 24.465], [10.002, 7.514, 13.824], [1.377, 5.249, 23.363], [0.829, 1.799, 21.287], [0.161, 5.238, 21.327], [0.545, 10.371, 19.285], [1.381, 1.747, 23.361], [0.26, 6.998, 23.072], [3.817, 8.459, 20.744], [6.631, 1.745, 23.37], [1.738, 1.211, 17.365], [5.415, 1.527, 18.033], [5.112, 10.338, 20.732], [7.566, 8.526, 19.422], [5.516, 3.496, 23.078], [5.532, 1.687, 21.354], [1.38, 8.747, 23.36], [0.265, -0.004, 23.071], [-0.058, 5.246, 24.887], [5.189, 5.246, 24.89], [1.099, 4.038, 19.098], [4.826, 3.596, 20.938], [9.294, 6.996, 24.464], [8.042, -0.011, 22.884], [3.733, 5.465, 18.038], [8.69, 0.801, 17.618], [10.281, 1.62, 15.838], [10.064, 0.17, 20.97], [2.788, 3.497, 22.88], [9.298, -0.007, 24.464], [8.002, 5.248, 24.838], [8.005, 1.747, 24.839], [0.064, -0.048, 17.233], [2.748, 5.251, 24.834], [3.509, 2.826, 19.686], [8.587, 6.663, 19.725], [6.629, 8.745, 23.368], [2.784, 7.005, 22.878], [0.263, 3.498, 23.072], [2.752, 1.748, 24.833], [4.041, 6.997, 24.463], [5.192, 1.745, 24.89], [10.288, 7.12, 20.761], [9.094, 8.863, 18.003], [8.002, 8.745, 24.84], [1.808, 5.527, 17.891], [1.472, 8.999, 17.556], [5.4, 9.358, 13.854], [7.256, 7.77, 14.906], [3.623, 1.759, 18.192], [-0.26, 4.524, 14.16], [3.261, 2.983, 16.784], [3.795, 5.439, 20.927], [6.695, -0.092, 19.52], [9.351, 9.568, 15.562], [2.828, 8.531, 16.275], [7.483, 2.814, 16.776], [10.904, 5.721, 11.821], [9.256, 6.688, 16.456], [4.73, 7.365, 15.421], [5.832, 6.98, 19.411], [0.94, 4.338, 16.487], [2.266, 2.69, 14.296], [8.185, 1.828, 13.905], [0.262, 9.219, 13.81], [1.412, 9.62, 15.254], [3.729, 8.218, 17.958], [8.179, 1.501, 15.766], [6.657, 5.432, 17.477], [8.384, 8.118, 16.358], [9.802, 5.745, 13.083], [8.733, 3.756, 19.219], [1.495, 2.686, 15.989], [4.864, 6.917, 21.071], [2.15, 6.817, 16.191]]}, "run_times": ["melt and quench of 2 cells with the learned potential PET-MAD, 64 runs (173 atoms): 2,261 to 5,002 s each on 4 vCPUs (AMD EPYC, Intel Xeon).", "r²SCAN relaxation, 128 runs (173 atoms): 143 to 1,154 s each on 16 vCPUs (AMD EPYC, Intel Xeon).", "HSE06 single point, 4 runs (173 atoms): 465 to 1,065 s each on 16 vCPUs (AMD EPYC, Intel Xeon)."]}